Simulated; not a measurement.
{"formula": "Ca3AuO", "space_group": "Pm-3m", "property": "electric field gradients and quadrupole couplings", "method": {"name": "r²SCAN", "program": "dft", "known_error": "In our tests on 74 crystals, 83 quadrupole couplings of various elements lay typically 10% from the measured ones, and within 25% four times in five, though small ones can be far off."}, "notes": ["The gradients are for atoms at rest. Vzz is the tensor's principal value of largest size. A coupling is the size of eQVzz/h, for the isotope's tabulated quadrupole moment Q (Stone, IAEA, INDC(NDS)-0833, 2021).", "Spin–orbit coupling is left out, which can move the gradients at and beside Au. In our tests it moved some heavy elements' by next to nothing, and Bi's in Bi₂Se₃ by over half."], "structure": {"cell": {"a": 4.742}, "sites": [["Ca", "3c", 0, 0.5, 0.5], ["Au", "1a", 0, 0, 0], ["O", "1b", 0.5, 0.5, 0.5]], "relaxed_in": "r²SCAN", "starting_structure": "a calculated one from the Alexandria database"}, "values": {"sites": {"Ca": {"Vzz_1e21_V_per_m2": -4.28, "asymmetry": 0.0, "Vzz_axis": "along ⟨100⟩ (towards a neighbouring O)", "isotope": "43Ca", "quadrupole_coupling_size_MHz": 4.22, "highest_NQR_line_MHz": 0.904}, "Au": {"Vzz_1e21_V_per_m2": 0.0}, "O": {"Vzz_1e21_V_per_m2": 0.0}}}, "ground_state": {"method": "r²SCAN", "program": "dft", "energy_above_hull_meV_per_atom": 79, "magnetic_order": "none"}, "notes_on_the_results": {"notes": ["Among the atoms of Ca, Vzz lies along 3 different directions."]}, "run_times": {"this_property": ["r²SCAN single point with electric field gradients, 2 runs (5 atoms): 6 s (2,048 k-points) and 9 s (3,456 k-points) on 4 vCPUs (AMD EPYC)."]}}